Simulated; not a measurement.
{"formula": "Ag2TaV2S6", "space_group": "P-1", "property": "effective masses", "method": {"name": "r²SCAN without spin–orbit coupling or phonons, as the bare bands' conductivity masses, averaged over each edge's carriers at 300 K", "program": "The DFT code and BoltzTraP2 26.3.1"}, "notes": ["A carrier's mass is the harmonic mean over directions.", "The distance to the next band is the least at one k-point, among the states within 0.1 eV of the edge.", "The moments are held in their order, which a real crystal may have lost at 300 K. Another order, even of nearly the same energy, can halve or double a heavy mass.", "The remaining notes are on the crystal's structure and ground state.", "r²SCAN can choose the wrong magnetic order, or give one to a crystal that really has none."], "caution": "Some of these results are doubtful; see the notes after them.", "values": {"electron_mass_mₑ": 3.8, "electron_masses_by_direction_mₑ": {"at 26° from [1−10]": 2.4, "at 14° from b": 4.2, "at 16° from the normal to the ab plane": 7.4}, "electron_density_of_states_mass_mₑ": 4.4, "effective_density_of_conduction_states_at_300_K_per_cm3": 2.3e+20, "distance_to_the_next_conduction_band_of_its_spin_eV": 0.02, "hole_mass_mₑ": 1.8, "hole_masses_by_direction_mₑ": {"at 14° from [1−10]": 1.3, "at 5° from c": 1.8, "at 15° from [110]": 2.9}, "hole_density_of_states_mass_mₑ": 1.7, "effective_density_of_valence_states_at_300_K_per_cm3": 5.7e+19, "distance_to_the_next_valence_band_of_its_spin_eV": 0.17}, "structure": {"cell": {"a": 5.975, "b": 6.003, "c": 7.287, "alpha": 82.07, "beta": 73.96, "gamma": 60.51}, "sites": [["Ag", "2i", 0.2433, 0.2422, 0.4637], ["Ta", "1a", 0, 0, 0], ["V", "2i", 0.3465, 0.3487, 0.9979], ["S", "2i", 0.0738, 0.3343, 0.8022], ["S", "2i", 0.2682, 0.9982, 0.1976], ["S", "2i", 0.3977, 0.6714, 0.7885]], "relaxed_in": "r²SCAN", "starting_structure": "a calculated one from the Alexandria database"}, "ground_state": {"method": "r²SCAN", "program": "dft", "energy_above_hull_meV_per_atom": 33, "magnetic_order": "antiferromagnetic"}, "notes_on_the_results": {"notes": ["The gap of these bands, 0.41 eV, is well under HSE06's, 1.10, but HSE06 can overstate the gaps of such compounds, so either may be the nearer.", "The real crystal may be a metal, without these band edges.", "The magnetic cell is twice as large as the crystal's primitive cell. That folds the bands, so the next band can be the same one, brought from another wavevector.", "The remaining notes are on the crystal's structure and ground state.", "The crystal's relaxation began in space group C2/m with 11 atoms in the primitive cell, and didn't keep that symmetry.", "Without a U, the gap in r²SCAN of a compound with moments on an open d shell can be several times too narrow."], "on_the_method": {"known_error": "We have no test on magnets or on bands as narrow as its electrons', whose masses depend strongly on the functional, and whose real carriers often hop as small polarons."}}, "run_times": {"this_property": ["r²SCAN single point with band energies, 6 runs (22 atoms, 90 k-points, spin-polarised): from 30 s (bands at 1 k-point) to 97 s (bands at 320 k-points) on 16 vCPUs (AMD EPYC), summing to 5.8 min.", "BoltzTraP2, band interpolation and Boltzmann transport (22 atoms, 14 bands, 581 irreducible k-points): 10 s on 4 vCPUs (AMD EPYC).", "Together these used 94 vCPU-minutes."]}}